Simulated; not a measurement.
{"formula": "CsThSe2Cl", "space_group": "P2_1/m", "property": "electric field gradients and quadrupole couplings", "method": {"name": "r²SCAN+rVV10", "program": "dft", "known_error": "In our tests on 74 crystals, 83 quadrupole couplings of various elements lay typically 10% from the measured ones, and within 25% four times in five, though small ones can be far off."}, "notes": ["The gradients are for atoms at rest. Vzz is the tensor's principal value of largest size. A coupling is the size of eQVzz/h, for the isotope's tabulated quadrupole moment Q (Stone, IAEA, INDC(NDS)-0833, 2021). A site's number counts its element's sites in the structure's order.", "Spin–orbit coupling is left out, which can move the gradients at and beside Th. In our tests it moved some heavy elements' by next to nothing, and Bi's in Bi₂Se₃ by over half.", "We haven't compared a gradient at Th with measurement, so the known error doesn't cover it.", "The remaining notes are on the crystal's structure and ground state.", "The gap in r²SCAN+rVV10 is typically 20 to 30% too narrow, by our tests."], "caution": "The crystal's structure or ground state is in some doubt; see the notes after the results.", "structure": {"cell": {"a": 9.536, "b": 4.324, "c": 9.267, "beta": 103.17}, "sites": [["Cs", "2e", 0.2178, 0.25, 0.3153], ["Th", "2e", 0.3521, 0.25, 0.8193], ["Se", "2e", 0.613, 0.25, 0.3692], ["Se", "2e", 0.6631, 0.25, 0.9641], ["Cl", "2e", 0.0642, 0.25, 0.7189]], "relaxed_in": "r²SCAN+rVV10", "starting_structure": "a calculated one from the Alexandria database"}, "values": {"sites": {"Cs": {"Vzz_1e21_V_per_m2": -5.74, "asymmetry": 0.51, "isotope": "133Cs", "quadrupole_coupling_size_MHz": 0.476, "highest_NQR_line_MHz": 0.099}, "Th": {"Vzz_1e21_V_per_m2": 12.4, "asymmetry": 0.64, "isotope": "229Th", "quadrupole_coupling_size_MHz": 929, "highest_NQR_line_MHz": 261}, "Se1": {"Vzz_1e21_V_per_m2": 1.53, "asymmetry": 0.17}, "Se2": {"Vzz_1e21_V_per_m2": -1.46, "asymmetry": 0.13}, "Cl": {"Vzz_1e21_V_per_m2": 2.99, "asymmetry": 0.52, "Vzz_axis": "towards a neighbouring Th", "isotope": "35Cl", "quadrupole_coupling_size_MHz": 5.9, "highest_NQR_line_MHz": 3.08}}}, "ground_state": {"method": "r²SCAN+rVV10", "program": "dft", "energy_above_hull_meV_per_atom": 63, "magnetic_order": "none"}, "notes_on_the_results": {"notes": ["By Löwdin's projections, Cl's p orbital along the axis of Vzz holds 1.72 electrons, and the two across it 1.84 each on average. These counts move charge from anions to cations, so they compare only between sites with like neighbours, and to about 0.03 electron. In our tests an imbalance of under 0.2 electron followed the gradient poorly.", "The remaining notes are on the crystal's structure and ground state.", "The crystal's relaxation moved far from the starting structure."]}, "run_times": {"this_property": ["r²SCAN+rVV10 single point with electric field gradients (10 atoms, 100 k-points): 15 s on 4 vCPUs (AMD EPYC).", "r²SCAN+rVV10 single point (10 atoms, 100 k-points): 20 s on 4 vCPUs (AMD EPYC).", "Together these used 2.3 vCPU-minutes."]}}